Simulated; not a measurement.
{"formula": "NH3BH3", "space_group": "Cmc2_1", "property": "electric field gradients and quadrupole couplings", "method": {"name": "r²SCAN+rVV10", "program": "dft", "known_error": "In our tests on 74 crystals, 83 quadrupole couplings of various elements lay typically 10% from the measured ones, and within 25% four times in five, though small ones can be far off."}, "notes": ["The gradients are for atoms at rest. Vzz is the tensor's principal value of largest size. A coupling is the size of eQVzz/h, for the isotope's tabulated quadrupole moment Q (Stone, IAEA, INDC(NDS)-0833, 2021). A site's number counts its element's sites in the structure's order.", "Our tests had no ²H, and no ¹⁴N in a molecule. Where water or a CH₃, NH₃ or NH₄ group turns, a measured coupling is an average, and can be far smaller.", "The remaining notes are on the crystal's structure and ground state.", "In a crystal of molecules, the gap in r²SCAN+rVV10 was typically 35 to 45% narrower than by G₀W₀ in our tests."], "values": {"sites": {"N": {"Vzz_1e21_V_per_m2": -2.75, "asymmetry": 0.0, "isotope": "14N", "quadrupole_coupling_size_MHz": 1.36, "highest_NQR_line_MHz": 1.02}, "H1": {"Vzz_1e21_V_per_m2": 1.82, "asymmetry": 0.05, "isotope": "2H", "quadrupole_coupling_size_MHz": 0.126, "highest_NQR_line_MHz": 0.096}, "H2": {"Vzz_1e21_V_per_m2": 3.24, "asymmetry": 0.03, "isotope": "2H", "quadrupole_coupling_size_MHz": 0.224, "highest_NQR_line_MHz": 0.169}, "H3": {"Vzz_1e21_V_per_m2": 3.32, "asymmetry": 0.03, "isotope": "2H", "quadrupole_coupling_size_MHz": 0.23, "highest_NQR_line_MHz": 0.174}, "H4": {"Vzz_1e21_V_per_m2": 1.81, "asymmetry": 0.07, "isotope": "2H", "quadrupole_coupling_size_MHz": 0.125, "highest_NQR_line_MHz": 0.096}, "B": {"Vzz_1e21_V_per_m2": 1.45, "asymmetry": 0.13, "Vzz_axis": "towards a neighbouring N", "isotope": "11B", "quadrupole_coupling_size_MHz": 1.42, "highest_NQR_line_MHz": 0.713}}}, "structure": {"cell": {"a": 5.98, "b": 6.585, "c": 6.027}, "sites": [["N", "4a", 0, 0.2166, 0], ["H", "4a", 0, 0.2391, 0.3801], ["H", "4a", 0, 0.3065, 0.8618], ["H", "8b", 0.1378, 0.1259, 0.9887], ["H", "8b", 0.1671, 0.4569, 0.2154], ["B", "4a", 0, 0.3506, 0.2189]], "relaxed_in": "r²SCAN+rVV10", "starting_structure": "a calculated one from the Materials Project"}, "ground_state": {"method": "r²SCAN+rVV10", "program": "dft", "energy_above_hull_meV_per_atom": 47, "magnetic_order": "none"}, "notes_on_the_results": {"notes": ["Among the atoms of B, Vzz lies along 2 different directions.", "By Löwdin's projections, B's p orbital along the axis of Vzz holds 0.62 electrons, and the two across it 0.96 each on average. These counts move charge from anions to cations, so they compare only between sites with like neighbours, and to about 0.03 electron. In our tests such counts followed large changes of a gradient, but not always those of about 10%.", "The remaining notes are on the crystal's structure and ground state.", "The crystal's relaxation began in space group P2_1 with 16 atoms in the primitive cell, and ended within 0.03 Å of the higher symmetry of space group Cmc2_1."]}, "run_times": {"this_property": ["r²SCAN+rVV10 single point with electric field gradients (16 atoms, 294 k-points): 3 s on 16 vCPUs (AMD EPYC).", "r²SCAN+rVV10 single point (16 atoms, 294 k-points): 5 s on 16 vCPUs (AMD EPYC).", "Together these used 2.1 vCPU-minutes."]}}